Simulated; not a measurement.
{"formula": "Ag4Zn4Al", "space_group": "I4/mmm", "property": "relaxed structure and formation energy", "method": {"name": "r²SCAN", "program": "dft", "known_error": "On alloys and other crystals with few anions or none in our tests, it missed measured formation enthalpies by 0.05 eV per atom and volumes by 1.5% on average. Its competing phases and elements may have used any of our builds. Put on one zero, their energies agreed within 0.13 meV per atom in nine of ten, but about one magnetic run in fifty ended in another state."}, "notes": ["DFT took every step of the relaxation. No distortion of lower symmetry was looked for, except any that an order of spins or orbitals brings, so the crystal may be unstable against one.", "The hull is built from a list of measured and predicted phases of these elements, in the same method. Most of those were relaxed by a learned potential and then loosely by DFT, which in a few left the potential's cell as it was.", "In our tests the cohesive energies of 22 transition metals missed by 0.4 eV per atom on average, and a compound carries its elements' errors in proportion.", "The states at the Fermi level are averaged over about 0.1 eV.", "The formation energy is relative to fcc Ag, hcp Zn and fcc Al.", "Our list of phases has no other structure of this formula, so none was compared."], "caution": "Some of these results are doubtful; see the notes after them.", "values": {"formation_energy_eV_per_atom": -0.017, "energy_above_hull_meV_per_atom": 34, "cohesive_energy_eV_per_atom": 2.35, "band_gap_eV": 0.0, "states_at_fermi_level_per_eV_per_atom": 0.2, "unenhanced_sommerfeld_coefficient_mJ_per_K2_per_mol_of_atoms": 0.48, "density_g_per_cm3": 8.56, "volume_Å3_per_atom": 15.51, "magnetic_order": "none", "dimensions_of_bonding": 3, "is_polar": false, "nearest_neighbours_Å": {"Zn–Zn": 2.7, "Ag–Al": 2.74}, "neighbours": {"Ag": "2 Al at 2.74 Å, 6 Zn (4 at 2.80 and 2 at 2.90 Å) and 4 Ag (2 at 2.80 and 2 at 2.85 Å) [cuboctahedron]", "Zn": "5 Zn (4 at 2.70 and 1 at 2.76 Å), 6 Ag (4 at 2.80 and 2 at 2.90 Å) and 1 Al at 2.95 Å [cuboctahedron]", "Al": "8 Ag at 2.74 Å and 4 Zn at 2.95 Å [cuboctahedron]"}, "shortest_distances_of_other_pairs_Å": {"Al–Al": 3.73}, "lowest_mixture_of_other_formulas": [{"formula": "AgZn2", "space_group": "Fd-3m", "share_of_atoms": 0.667, "formation_energy_eV_per_atom": -0.048, "structure_is_by_analogy": true}, {"formula": "Ag3Al", "space_group": "R3", "share_of_atoms": 0.222, "formation_energy_eV_per_atom": -0.064, "structure_is_from": "the Materials Project"}, {"formula": "AgAl", "space_group": "Pmmn", "share_of_atoms": 0.111, "formation_energy_eV_per_atom": -0.043, "structure_is_from": "Alexandria"}], "energy_above_that_mixture_meV_per_atom": 34}, "structure": {"cell": {"a": 8.653, "c": 3.729}, "sites": [["Ag", "8h", 0.3355, 0.3355, 0], ["Zn", "8i", 0.3407, 0, 0], ["Al", "2a", 0, 0, 0]], "relaxed_in": "r²SCAN", "before_relaxation": {"source": "a calculated one from the Alexandria database", "space_group": "I4/mmm", "cell": {"a": 8.602, "c": 3.937}, "sites": [["Ag", "8h", 0.3346, 0.3346, 0], ["Zn", "8i", 0.3407, 0, 0], ["Al", "2a", 0, 0, 0]]}}, "notes_on_the_results": {"notes": ["Started from a learned potential's guess instead, DFT relaxes the crystal into another form, which isn't clearly lower.", "No lower state came from starting with parallel spins."]}, "run_times": {"relaxation_and_ground_state": ["The learned potential PET-MAD, first guess at the structure, which DFT may not use (9 atoms): 14 s on 4 vCPUs (Intel Xeon).", "r²SCAN single point, 10 runs (9 atoms): from 9 s (375 k-points, light settings) to 17 s (375 k-points, spin-polarised, light settings) on 4 vCPUs (AMD EPYC), summing to 2.1 min.", "r²SCAN relaxation, 3 runs (9 atoms): from 8 s (375 k-points, 5 steps) to 15 s (648 k-points, 10 steps) on 16 vCPUs (AMD EPYC), summing to 34 s.", "r²SCAN relaxation, 2 runs (9 atoms): 17 s (160 k-points, 6 steps) and 26 s (320 k-points, 8 steps) on 4 vCPUs (AMD EPYC).", "r²SCAN single point with band energies (9 atoms, 375 k-points, bands at 159 k-points): 8 s on 16 vCPUs (AMD EPYC).", "Together these used 23 vCPU-minutes."]}}